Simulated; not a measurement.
{"formula": "Nd2Ir7", "space_group": "R-3m", "property": "Mössbauer parameters", "of": {"nucleus": "193Ir"}, "method": {"name": "r²SCAN", "program": "our DFT code", "known_error": "These runs use's own PAW data, which differ from the ground state's."}, "notes": ["Spin–orbit coupling is left out, which can move the gradients at and beside Ir. In our tests it moved some heavy elements' by next to nothing, and Bi's in Bi₂Se₃ by over half.", "Where the asymmetry is near 1, the signs and Vzz's axis say little.", "The remaining notes are on the crystal's structure and ground state.", "Nd is calculated as trivalent, with its 4f electrons held in the core, so their moment and levels are left out. Its PAW file is pslibrary's, regenerated with an added f projector that was set by agreement with VASP.", "The ground state's values with spin–orbit coupling are our DFT code's without it, plus the changes that VASP finds in r²SCAN, since our DFT code can't add it with our PAW files that hold 4f electrons in the core."], "values": {"sites": {"Ir1": {"isomer_shift_mm_per_s": 0.92, "quadrupole_splitting_mm_per_s": -2.98, "Vzz_1e21_V_per_m2": -19.3, "asymmetry": 0, "Vzz_axis": "along c"}, "Ir2": {"isomer_shift_mm_per_s": 0.47, "quadrupole_splitting_mm_per_s": -2.0, "Vzz_1e21_V_per_m2": -13.0, "asymmetry": 0, "Vzz_axis": "along c"}, "Ir3": {"isomer_shift_mm_per_s": 0.56, "quadrupole_splitting_mm_per_s": -2.78, "Vzz_1e21_V_per_m2": -18.0, "asymmetry": 0, "Vzz_axis": "along c"}, "Ir4": {"isomer_shift_mm_per_s": 0.93, "quadrupole_splitting_mm_per_s": -2.59, "Vzz_1e21_V_per_m2": -14.8, "asymmetry": 0.95, "Vzz_axis": "at 30° to its shortest bond (to Ir)"}, "Ir5": {"isomer_shift_mm_per_s": 1.11, "quadrupole_splitting_mm_per_s": -2.67, "Vzz_1e21_V_per_m2": -17.0, "asymmetry": 0.34, "Vzz_axis": "at 36° to its shortest bond (to Ir)"}}, "mean_isomer_shift_mm_per_s": 0.89}, "structure": {"cell": {"a": 5.333, "c": 39.358}, "sites": [["Nd", "6c", 0, 0, 0.3526], ["Nd", "6c", 0, 0, 0.4499], ["Ir", "3a", 0, 0, 0], ["Ir", "6c", 0, 0, 0.1115], ["Ir", "6c", 0, 0, 0.2222], ["Ir", "9d", 0.5, 0, 0.5], ["Ir", "18h", 0.1659, 0.8341, 0.9424]], "relaxed_in": "r²SCAN", "starting_structure": "a calculated one from the Materials Project"}, "ground_state": {"method": "r²SCAN", "program": "our DFT code", "energy_above_hull_meV_per_atom": 17, "magnetic_order_without_4f_moments": "none"}, "notes_on_the_results": {"notes": ["The parameters are for atoms at rest. Velocities are for the γ ray of 73 keV. The splitting has the sign of eQVzz, for the ground level's tabulated quadrupole moment Q of +751 mb (Stone, IAEA, INDC(NDS)-0833, 2021). A site's number counts its element's sites in the structure's order.", "By Löwdin's projections in our DFT code, Ir1's d orbitals hold 7.97 electrons, and dxy + dx²−y² − (dxz + dyz)/2 − dz² is +0.26, with z along the axis of Vzz; Ir3's d orbitals hold 7.98 electrons, and dxy + dx²−y² − (dxz + dyz)/2 − dz² is +0.33, with z along the axis of Vzz; Ir5's d orbitals hold 7.91 electrons, and dxy + dx²−y² − (dxz + dyz)/2 − dz² is +0.23, with z along the axis of Vzz. These counts move charge from anions to cations, so they compare only between sites with like neighbours, and to about 0.03 electron. A positive imbalance makes Vzz more positive, but uneven p orbitals, which aren't counted, often outweigh it.", "The isomer shift is against Ir metal, from the density at the nucleus by a straight line that is fitted to the measured shifts of 7 sites. So few sites make the known error itself unsure, and five of them are complex ions, which we calculated in salts of our own choice. Any hyperfine field from the 4f moments of Nd is left out."]}, "run_times": {"this_property": ["Our DFT code, r²SCAN single point with electric field gradients (18 atoms, 722 k-points): 2.2 min on 4 vCPUs (Intel Xeon).", "Our DFT code, r²SCAN single point with electric field gradients on a coarser k-mesh as a check (18 atoms, 392 k-points): 4.5 min on 4 vCPUs (Intel Xeon).", "Our DFT code, r²SCAN single point (18 atoms, 392 k-points): 28 s on 16 vCPUs (AMD EPYC).", "Together these used 34 vCPU-minutes."]}}